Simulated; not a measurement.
{"formula": "SrCaNp2O8", "space_group": "P2/c", "property": "band gap", "method": {"name": "HSE06, without phonons or spin–orbit coupling", "program": "dft", "known_error": "We have no test on such magnets, and in our tests on four magnetic dioxides of actinides HSE06 missed the measured gap by 0.3 eV on average."}, "notes": ["HSE06's band edges were sought on its k-mesh, at points where the ground state's bands lie at or near their edges, and where its own levels pointed to a narrower gap. So a place that symmetry doesn't fix is usually taken from those bands, and is only rough.", "Spin–orbit coupling, which is left out, splits a partly filled f shell, and may change this gap markedly.", "Coordinates of k are in the reciprocal axes of the conventional cell.", "The remaining notes are on the crystal's structure and ground state.", "A partly filled 5f shell has several states in r²SCAN, and a calculation can end in one that is up to 0.1 eV per atom above the lowest, with another gap and another ranking of the magnetic orders. An order of the 5f electrons can distort a crystal far more here than it really does: in our tests it strained a cubic one by 3.5%.", "The ground state's moments on neptunium are the spins alone, without the orbital moments that spin–orbit coupling brings. The real moments on neptunium, and their order, may be quite different, or they may vanish.", "r²SCAN puts the filled 5f levels of neptunium too high and the empty ones too low, so the real gap may be much wider than r²SCAN's, as it was by 1.5 to 2 eV in our tests of three dioxides.", "r²SCAN can choose the wrong magnetic order, or give one to a crystal that really has none."], "caution": "The crystal's structure or ground state is in some doubt; see the notes after the results.", "structure": {"cell": {"a": 12.199, "b": 3.829, "c": 7.031, "beta": 102.33}, "sites": [["Sr", "2e", 0, 0.2219, 0.25], ["Ca", "2f", 0.5, 0.7257, 0.25], ["Np", "4g", 0.2576, 0.2506, 0.0048], ["O", "4g", 0.0939, 0.2824, 0.9588], ["O", "4g", 0.2161, 0.1853, 0.3306], ["O", "4g", 0.3002, 0.3124, 0.6805], ["O", "4g", 0.4205, 0.2229, 0.0516]], "relaxed_in": "r²SCAN", "starting_structure": "a calculated one, made by putting other elements into a structure from the Materials Project or the Crystallography Open Database and relaxing it with the learned potential PET-OMat"}, "values": {"band_gap_eV": 3.03, "gap_type": "indirect", "valence_top_at": "near k = (0.44, 0.33, 0)", "conduction_bottom_at": "zone-boundary point k = (0, 0.5, 0)", "least_direct_gap_eV": 3.07, "least_direct_gap_at": "near k = (0, 0.4, 0)", "band_gap_with_spin_orbit_eV": null}, "ground_state": {"method": "r²SCAN", "program": "dft", "energy_above_hull_meV_per_atom": 42, "band_gap_eV": 1.17, "band_gap_with_spin_orbit_eV": 0.98, "magnetic_order": "antiferromagnetic", "kind_of_order_is_decided_in_this_method": false}, "notes_on_the_results": {"notes": ["HSE06 with spin–orbit coupling isn't set up here for magnets. The change that the coupling makes in r²SCAN would leave a gap of 2.84 eV, but what it does to this partly filled shell there needn't hold in HSE06.", "The remaining notes are on the crystal's structure and ground state.", "The crystal's relaxation began in space group R-3m with 12 atoms in the primitive cell, and didn't keep that symmetry.", "The magnetic order is undecided, since the lowest states are too close to rank with confidence."]}, "run_times": {"this_property": ["HSE06 single point with band energies, 2 runs (24 atoms, 30 k-points, bands at 8 k-points, spin-polarised): 9.3 to 11 min each on 16 vCPUs (AMD EPYC).", "PBEsol+U single point, 2 runs (24 atoms, 8 k-points, spin-polarised): 25 to 31 s each on 4 vCPUs (AMD EPYC).", "PBEsol+U search for the lowest filling of the orbitals (24 atoms, 8 k-points, spin-polarised, light settings): 73 s on 4 vCPUs (AMD EPYC).", "Together these used 5.7 vCPU-hours."]}}